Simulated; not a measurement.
{"formula": "Mg3Au2Zn3", "space_group": "Cmcm", "property": "optical response and colour of a metal", "method": {"name": "r²SCAN", "program": "dft", "known_error": "In our tests on 21 metals, its reflectance near 633 nm missed the measured one by 4 percentage points in the median, but by 19 to 28 in copper, TiN and AuAl₂, and in an earlier test by 38 in VN."}, "notes": ["The spectrum is that of independent particles, without local fields or spin–orbit coupling. The free electrons' damping isn't calculated, but taken as 0.1 eV. The transitions between bands are smeared by 0.1 eV, and their lifetimes, which would smooth peaks and dips, are left out.", "A reflectance is a flat surface's at normal incidence, and the colour is that of its mirror reflection in daylight. They and ε are means over polarisations. The film is free-standing and has that mean ε, and the sunlight is AM1.5G. The sphere is far smaller than the wavelength, and a value for a range is a mean over photon energy.", "r²SCAN puts the filled d bands of Au too high, so any transitions from them begin too low, in a true metal by some tenths of an eV.", "The lowest plasmon is taken as the first energy at which ε₁ rises through zero with an ε₂ under 2, or under 5 if that zero is sharp. The strongest peak of energy loss can lie far higher. Over 8 eV ε₁ often grazes zero, so the plasmon can be many eV wide, and another zero could have counted. Its energy hasn't been tested against measurement."], "values": {"unscreened_plasma_energy_of_free_electrons_eV": 5.99, "least_unscreened_plasma_energy_over_polarisations_eV": 5.52, "polarisation_of_plasmon_and_onset": "along c", "lowest_plasmon_eV": 12.09, "interband_onset_eV": null, "reflectance_percent": {"450 nm": 72, "550 nm": 70, "633 nm": 72, "650 nm": 74}, "permittivity_at_633_nm": {"ε1": -16, "ε2": 15}, "interband_ε2": {"0.5 eV": 165, "0.75 eV": 80, "1 eV": 52, "1.25 eV": 34, "1.5 eV": 21, "2 eV": 15, "3 eV": 9.5, "5 eV": 2.9}, "plasmonic_quality_−ε1/ε2_at_633_nm": 1.0, "colour_CIELAB": {"L*": 87, "a*": 1, "b*": -1, "C*": 2}, "sunlight_absorbed_by_an_opaque_piece_percent": 21, "daylight_through_a_10_nm_film_percent": 22, "width_of_hyperbolic_range_eV": 0.0, "absorption_of_a_small_sphere_in_water_um2_per_um3": {"400 to 700 nm": 13, "700 to 1350 nm": 2.2}, "mean_interband_ε2_from_800_to_2500_nm": 62}, "structure": {"cell": {"a": 3.181, "b": 10.209, "c": 17.127}, "sites": [["Mg", "4c", 0, 0.1491, 0.25], ["Mg", "8f", 0, 0.4653, 0.1183], ["Au", "8f", 0, 0.2612, 0.6227], ["Zn", "4c", 0, 0.8809, 0.25], ["Zn", "8f", 0, 0.1314, 0.014]], "relaxed_in": "r²SCAN", "starting_structure": "a calculated one from the Alexandria database"}, "ground_state": {"method": "r²SCAN", "program": "dft", "energy_above_hull_meV_per_atom": 62, "magnetic_order": "none"}, "notes_on_the_results": {"notes": ["The free electrons' plasma energy is 5.99 eV (5.5 along a, 5.7 along b and 6.7 along c). The plasmon is given for light polarised along c, where the crystal conducts best. With the transitions between bands, the lowest plasmon lies at 12.09 eV, where that polarisation's ε₁ rises through zero and ε₂, with the free electrons' part, is 1.0.", "For light polarised along c, the ε₂ of the transitions between bands is already over 1 at 0.3 eV, the lowest energy that is looked at, so no onset is given. A clear window, in which it stays under 1 just above the plasmon, is looked for only where the plasmon lies under 5 eV.", "At 633 nm, by axis, ε is −23 + 20i along a, −5.6 + 15i along b and −19 + 10i along c. Depending on the polarisation, it reflects 78% along a, 58% along b and 81% along c, a contrast of 23 points.", "The absorption of a small sphere of it in water has no strong, clear peak between 0.5 and 5 eV, but rises to 185 μm² per μm³ by 5 eV. The sphere's plasmon needs ε₁ near −3.5 and a small ε₂."]}, "run_times": {"this_property": ["r²SCAN single point with independent-particle optics (16 atoms, 300 k-points, 188 bands, k·p interpolation between the k-points): 2.2 min on 16 vCPUs (AMD EPYC)."]}}